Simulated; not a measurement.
{"formula": "ZrSnO4", "space_group": "I-4m2", "property": "a calculation that gave no result", "of": {"calculation": "a search for hops corrected by DFT", "settings": {"ion": "O", "by": "vacancy", "directions": 1}}, "method": {"name": "a search for hops corrected by DFT, for the crystal as relaxed in r²SCAN", "program": "UPET 0.3.1, and the DFT code"}, "notes": ["The remaining notes are on the crystal's structure and ground state.", "The gap in r²SCAN is typically 20 to 30% too narrow, by our tests."], "caution": "The crystal's structure or ground state is in some doubt; see the notes after the results.", "structure": {"cell": {"a": 3.969, "c": 10.718}, "sites": [["Zr", "2a", 0, 0, 0], ["Sn", "2c", 0, 0.5, 0.25], ["O", "4e", 0, 0, 0.2027], ["O", "4f", 0, 0.5, 0.0541]], "relaxed_in": "r²SCAN", "starting_structure": "a calculated one from the Alexandria database"}, "ground_state": {"method": "r²SCAN", "program": "dft", "energy_above_hull_meV_per_atom": 86, "magnetic_order": "none"}, "notes_on_the_results": {"notes": ["No barrier is given for O by vacancies, since DFT didn't settle the saddle in 10 steps from the learned potential's structure. The search ran in the learned potential PET-MAD, in a supercell of 54 atoms that repeats every 10.0 Å, with the crystal's lattice held. The vacancy is made by removing O²⁻, against a uniform background charge. As the potential relaxes it in this supercell, without DFT, the vacancy is lowest at O1. It is 0.96 eV higher at O2. In r²SCAN, O1 is the lowest, and O2 is 0.80 eV higher. Energies are counted from the vacancy's lowest form, and the potential's values, in the same supercell, are in brackets. Those values and all of the potential's other figures below come from structures that the potential relaxed and DFT didn't. The vacancy's hop calculated in r²SCAN is one from O1 to O2, of 2.54 Å in the ac plane, with its saddle at 0.91 eV (1.22). DFT's steps broke off before they had settled the saddle at 0.91 eV, so that energy is only the last step's, and is no result. The potential's own energies, on structures that it relaxed and DFT didn't, give 1.22 eV in this supercell. Taken as they stand, DFT's give a path along a, or along a like direction in a separate row at 0.91 eV. That figure comes from a run that broke down, so it is no result. The potential's own figures are also in doubt, since the vacancy's forms shift against each other by 0.38 eV between supercells of 54 and 324 atoms. Within one search, any second potential only recalculates the energies, with no atom moved, and its figures aren't given here.", "The remaining notes are on the crystal's structure and ground state.", "Another structure of this formula, one from Alexandria in space group Cmmm, lies 44 meV per atom below the crystal."]}, "run_times": {"this_calculation": ["The learned potential PET-MAD, relaxations and nudged elastic bands for a vacancy's hops, then single points of the smaller cell in PET-OMat (53 atoms, at least 6 paths, minima and saddles relaxed again with 323 atoms): 22 min on 16 vCPUs (AMD EPYC).", "The learned potential PET-MAD, finite-difference Hessian to precondition DFT's steps, 3 runs (53 atoms): 38 s each on 4 vCPUs (AMD EPYC), summing to 1.9 min.", "r²SCAN single point, 21 runs (53 atoms, 1 k-point, charged cell): 7 to 23 s each on 4 vCPUs, summing to 5.2 min.", "Together these used 6.3 vCPU-hours."]}}